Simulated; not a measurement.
{"formula": "YPt5Al2", "space_group": "I4/mmm", "property": "pair of antisites", "of": {"defect": "Al and Pt on each other's sites", "charge": 0}, "method": {"name": "r²SCAN supercell, relaxed in a fixed cell", "program": "dft", "known_error": "It wasn't checked against measurement; in our tests larger cells changed it by up to 0.52 eV, and may change it by more where the two atoms aren't neighbours or leave their sites."}, "notes": ["Two nearby atoms of unlike elements, from among Al, Pt and Y, were exchanged in a supercell of 72 atoms that repeats every 11.5 Å, and all atoms were relaxed in the fixed cell.", "An element's sites are numbered in the order in which the structure lists them.", "The values leave out spin–orbit coupling."], "values": {"energy_to_exchange_two_nearby_atoms_eV": 2.63}, "structure": {"cell": {"a": 4.092, "c": 15.086}, "sites": [["Y", "2a", 0, 0, 0], ["Pt", "2b", 0, 0, 0.5], ["Pt", "8g", 0, 0.5, 0.1443], ["Al", "4e", 0, 0, 0.2522]], "relaxed_in": "r²SCAN", "starting_structure": "a calculated one from the Materials Cloud three-dimensional crystals database, as copied in the data set Massive Atomic Diversity"}, "ground_state": {"method": "r²SCAN", "program": "dft", "energy_above_hull_meV_per_atom": 0, "magnetic_order": "none"}, "notes_on_the_results": {"notes": ["The cheapest pair is Al–Pt2 (2.61 Å), whose exchange takes 2.63 eV.", "The mean distance to the atoms that were nearest to each site goes from 2.59 to 2.74 Å with Pt on Al's site (1 Al and 7 Pt, which end at 2.45 to 2.96 Å) and from 2.59 to 2.73 Å with Al on Pt2's site (1 Pt and 3 Al, which end at 2.45 to 2.89 Å). Those atoms are each site's nearest before the swap, and needn't be so afterwards.", "A learned potential (PET-OMat) gave DFT its first guesses, and found no other low minimum by pushing the atoms around this pair, leaving aside any in which it goes back. Also relaxed: Al–Pt2 (2.57 Å), 0.08 eV higher; Al–Pt1 (3.74 Å), 0.44 eV higher; Pt1–Y (2.89 Å), 1.24 eV higher. Part of that comparison is only on the relaxation's coarser k-points. Further pairs were relaxed only with that potential, which puts Al–Y (3.80 Å) and Pt2–Y (2.99 Å) higher, though it can misrank them."]}, "run_times": {"this_property": ["The learned potential PET-OMat, relaxations of a supercell with an antisite pair (72 atoms, 6 defect positions): 41 s on 16 vCPUs (AMD EPYC).", "r²SCAN relaxation in a fixed cell, 5 runs (72 atoms, 16 k-points): from 32 s (4 steps) to 63 s (5 steps) on 16 vCPUs (AMD EPYC), summing to 4.1 min.", "r²SCAN single point, 10 runs (72 atoms): from 46 s (16 k-points, spin-polarised) to 3.0 min (5×5×5 k-mesh) on 16 vCPUs (AMD EPYC), summing to 15 min.", "r²SCAN single point, 2 runs (8 atoms): 8 s (144 k-points) and 16 s (1,125 k-points) on 4 vCPUs (AMD EPYC).", "Together these used 5.4 vCPU-hours.", "Its runs, timed or not, include those on the perfect crystal."]}}